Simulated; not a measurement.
{"formula": "ZnP4", "space_group": "P4_12_12", "property": "spin–orbit splittings at the band edges", "method": {"name": "r²SCAN with spin–orbit coupling", "program": "dft", "known_error": "In our tests on 11 semiconductors with no atom heavier than tellurium, r²SCAN's split-off energies were typically 5% under the measured ones (in Carrier and Wei, arXiv:cond-mat/0403409), while its gaps are usually too narrow, and its spin splittings have had only one test against measurement (Sakano et al., arXiv:1205.3005)."}, "notes": ["The bands, and so the gap, were made self-consistent with spin–orbit coupling, with no atom moved.", "Coordinates of k are in the reciprocal axes of the conventional cell.", "The remaining notes are on the crystal's structure and ground state.", "The gap in r²SCAN is typically 20 to 30% too narrow, by our tests."], "structure": {"cell": {"a": 5.021, "c": 14.531}, "sites": [["Zn", "4a", 0.1966, 0.1966, 0], ["P", "8b", 0.0121, 0.8988, 0.1251], ["P", "8b", 0.0748, 0.6813, 0.799]], "relaxed_in": "r²SCAN", "starting_structure": "a calculated one from the Materials Project"}, "values": {"r²SCAN_gap_without_the_coupling_eV": 1.14, "r²SCAN_gap_with_the_coupling_eV": 1.14, "valence_top_at": "near k = (0.41, 0.41, 0)", "conduction_bottom_at": "near k = (0.09, 0.09, 0)", "valence_spin_splitting_meV": 7, "conduction_spin_splitting_meV": 4}, "ground_state": {"method": "r²SCAN", "program": "dft", "energy_above_hull_meV_per_atom": 57, "magnetic_order": "none"}, "notes_on_the_results": {"notes": ["Without the coupling, neither edge is a threefold level that lies clear of the other bands, so no split-off energy is given.", "Spins at the valence edge: the band's two branches lie 6.8 meV apart. The edge lies 0.161 Å⁻¹ from M, where time reversal makes them meet, and 23 meV higher than the band there. That is more than the splitting, so the edge has been moved by something else, and no Rashba coefficient describes it.", "Spins at the conduction edge: the band's two branches lie 3.5 meV apart. The edge lies 0.161 Å⁻¹ from Γ, where time reversal makes them meet, and 72 meV lower than the band there. That is more than the splitting, so the edge has been moved by something else, and no Rashba coefficient describes it. Close to Γ the band's branches part by 2αk, with α of 0.38 eV Å along [0 0 1] and next to nothing across it, which doesn't count as the edge's."]}, "run_times": {"this_property": ["r²SCAN+SOC single point with band energies (20 atoms, 32 k-points, with a search for the band edges): 4.3 min on 16 vCPUs (AMD EPYC)."]}}